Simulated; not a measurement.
{"formula": "Sc5Ga2Al", "space_group": "I4/mcm", "property": "Bader charges", "method": {"name": "r²SCAN, with Bader's analysis of the density", "program": "our DFT code", "known_error": "In our tests on over 100 crystals, our DFT code's and VASP's mean charges of an element differed by 0.01 e in the median, and by about 0.3 e at most, in perchlorates, where our DFT code's match a calculation with all the electrons."}, "notes": ["Sites are numbered by element in the order of the structure's list, and are given only where an element's atoms differ by 0.05 e or more.", "A Bader charge is not an oxidation state: in a salt it's usually smaller, and in an alloy it also counts how the atoms share the space.", "Our own script averages the atoms' charges, and gives any maximum of the density on a bond between two like atoms of a non-metal or metalloid to those atoms.", "Electrons between the atoms, as in an electride, count as an atom's unless the density has a maximum there."], "caution": "The crystal's structure or ground state is in some doubt; see the notes after the results.", "structure": {"cell": {"a": 7.224, "c": 13.047}, "sites": [["Sc", "4c", 0, 0, 0], ["Sc", "16l", 0.1669, 0.6669, 0.1459], ["Ga", "8h", 0.3727, 0.8727, 0], ["Al", "4a", 0, 0, 0.25]], "relaxed_in": "r²SCAN", "starting_structure": "a calculated one from the Alexandria database"}, "values": {"mean_charges_e": {"Sc": 1.34, "Ga": -2.03, "Al": -2.59}, "charges_of_unlike_sites_e": {"Sc1": 1.43, "Sc2": 1.32}, "mean_basin_volumes_Å3": {"Sc": 14.2, "Ga": 29.5, "Al": 39.8}, "electrons_outside_the_atoms_per_formula_unit": 0.04}, "ground_state": {"method": "r²SCAN", "program": "our DFT code", "energy_above_hull_meV_per_atom": 33, "magnetic_order": "ferromagnetic", "kind_of_order_is_decided_in_this_method": false}, "notes_on_the_results": {"notes": ["The density has maxima away from the nuclei, whose 0.04 electrons per formula unit belong to no atom.", "The remaining notes are on the crystal's structure and ground state.", "The magnetic order is undecided, since the lowest states are too close to rank with confidence. DFT often gives a metal weak moments that the real one lacks, so this one's may not be real."]}, "run_times": {"this_property": ["Our DFT code, r²SCAN single point with Bader charges (16 atoms, 245 k-points, spin-polarised): 30 s on 16 vCPUs (AMD EPYC)."]}}